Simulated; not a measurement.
{"formula": "Ce3FeInS7", "space_group": "P6_3", "property": "a calculation that gave no result", "of": {"calculation": "magnetocrystalline anisotropy", "settings": {"functional": "r2SCAN", "self-consistent": false}}, "method": {"name": "magnetocrystalline anisotropy, for the crystal as relaxed in r²SCAN", "program": "dft"}, "notes": ["The remaining notes are on the crystal's structure and ground state.", "r²SCAN leaves the 4f electron of trivalent Ce at the Fermi level, which can make an insulator a metal. A partly filled 4f shell has several states in r²SCAN, and a calculation can end in one that is up to 0.1 eV per atom above the lowest.", "Beside the open 4f shell of trivalent Ce, Eu or Yb, the gap in r²SCAN usually opens at the 4f levels, and was 4 to 8 times too narrow in our tests on five oxides.", "r²SCAN can choose the wrong magnetic order, or give one to a crystal that really has none."], "caution": "The crystal's structure or ground state is in some doubt; see the notes after the results.", "structure": {"cell": {"a": 10.053, "c": 6.337}, "sites": [["Ce", "6c", 0.1499, 0.3733, 0], ["Fe", "2a", 0, 0, 0.3177], ["In", "2b", "1/3", "2/3", 0.4296], ["S", "2b", "1/3", "2/3", 0.8092], ["S", "6c", 0.081, 0.5671, 0.2602], ["S", "6c", 0.0962, 0.2287, 0.5794]], "relaxed_in": "r²SCAN", "starting_structure": "a measured one from the Crystallography Open Database"}, "ground_state": {"method": "r²SCAN", "program": "dft", "energy_above_hull_meV_per_atom": 20, "magnetic_order": "ferrimagnetic", "kind_of_order_is_decided_in_this_method": false}, "notes_on_the_results": {"notes": ["The anisotropy is not settled, since the spins' response to spin–orbit coupling comes out unstable. An unstable response may be the method's fault, or the calculated collinear order may be no minimum.", "The remaining notes are on the crystal's structure and ground state.", "The magnetic order is undecided, since the runs disagree on how the lowest states rank.", "In its magnetic order, a distortion strains the crystal by up to 0.4% and shifts atoms by up to 0.04 Å, which is averaged out in the structure that is given."]}, "run_times": {"this_calculation": ["r²SCAN single point with force-theorem magnetic anisotropy, stopped by an error, 3 runs (24 atoms, 45 k-points, spin-polarised): 31 to 33 min each on 16 vCPUs (AMD EPYC), summing to 97 min."]}}